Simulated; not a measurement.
{"formula": "RbK2GeF8", "space_group": "P2/m", "property": "relaxed structure and formation energy", "method": {"name": "r²SCAN", "program": "dft", "known_error": "On oxides and halides in our tests, it missed measured formation enthalpies by 0.07 eV per atom and volumes by 1% on average. Its competing phases and elements may have used any of our builds. Put on one zero, their energies agreed within 0.13 meV per atom in nine of ten, but about one magnetic run in fifty ended in another state."}, "notes": ["A learned potential took the relaxation's first steps, and DFT finished it. No distortion of lower symmetry was looked for, except any that an order of spins or orbitals brings, so the crystal may be unstable against one.", "The hull is built from a list of measured and predicted phases of these elements, in the same method. Most of those were relaxed by a learned potential and then loosely by DFT, which in a few left the potential's cell as it was.", "A label such as F1 counts that element's sites, in the structure's order.", "The formation energy is relative to bcc Rb, bcc K, diamond Ge and F₂ molecules.", "Our list of phases has no other structure of this formula, so none was compared.", "Its gap is called direct or indirect in the zone of the magnetic cell, which is twice as large as the crystal's primitive cell and folds its bands.", "Where the moments lie on non-metals, the gap in r²SCAN can be far narrower than a hybrid functional's.", "r²SCAN can choose the wrong magnetic order, or give one to a crystal that really has none."], "values": {"formation_energy_eV_per_atom": -2.747, "energy_above_hull_meV_per_atom": 17, "cohesive_energy_eV_per_atom": 3.86, "band_gap_eV": 2.61, "gap_is_direct": true, "least_direct_gap_eV": 2.61, "density_g_per_cm3": 3.37, "volume_Å3_per_atom": 15.95, "magnetic_order": "antiferromagnetic", "kind_of_order_is_decided_in_this_method": true, "net_moment_μB_per_formula_unit": 0.0, "dimensions_of_bonding": 3, "is_polar": false, "nearest_neighbours_Å": {"Ge–F": 1.8, "F–F": 1.94, "K–F": 2.59, "Rb–F": 2.93}, "neighbours": {"Rb": "12 F at 2.93 to 3.38 Å", "K": "10 F at 2.59 to 2.97 Å", "Ge": "6 F (4 at 1.80 and 2 at 1.82 Å) [GeF₆ octahedron]", "F1": "1 Ge at 1.82 Å, 2 K at 2.80 Å and 2 Rb at 3.02 and 3.38 Å", "F2": "1 F at 1.94 Å, 2 K at 2.59 and 2.62 Å and 2 Rb at 2.93 Å", "F3": "1 Ge at 1.80 Å, 3 K (1 at 2.71, 1 at 2.80 and 1 at 2.97 Å) and 1 Rb at 3.15 Å"}, "shortest_distances_of_other_pairs_Å": {"K–K": 3.43, "K–Ge": 3.46, "Rb–Ge": 3.8}, "lowest_mixture_of_other_formulas": [{"formula": "K2GeF6", "space_group": "P-3m1", "share_of_atoms": 0.375, "formation_energy_eV_per_atom": -3.001, "structure_is_from": "the Materials Project"}, {"formula": "Rb2GeF6", "space_group": "P-3m1", "share_of_atoms": 0.375, "formation_energy_eV_per_atom": -3.003, "structure_is_from": "the Materials Project"}, {"formula": "KF2", "space_group": "I4/mmm", "share_of_atoms": 0.25, "formation_energy_eV_per_atom": -2.048, "structure_is_from": "our own calculations"}], "energy_above_that_mixture_meV_per_atom": 17}, "structure": {"cell": {"a": 4.755, "b": 5.537, "c": 7.595, "beta": 106.83}, "sites": [["Rb", "1a", 0, 0, 0], ["K", "2n", 0.402, 0.5, 0.7001], ["Ge", "1c", 0, 0, 0.5], ["F", "2m", 0.3127, 0, 0.7056], ["F", "2n", 0.1966, 0.5, 0.9857], ["F", "4o", 0.1639, 0.2322, 0.3953]], "relaxed_in": "r²SCAN", "before_relaxation": {"source": "a calculated one from the Alexandria database", "space_group": "P2/m", "cell": {"a": 4.869, "b": 5.652, "c": 7.718, "beta": 105.64}, "sites": [["Rb", "1a", 0, 0, 0], ["K", "2n", 0.3912, 0.5, 0.699], ["Ge", "1c", 0, 0, 0.5], ["F", "2m", 0.3002, 0, 0.7067], ["F", "2n", 0.195, 0.5, 0.9961], ["F", "4o", 0.1683, 0.232, 0.3973]]}}, "run_times": {"relaxation_and_ground_state": ["The learned potential PET-MAD, first guess at the structure, which DFT may not use (12 atoms): 13 s on 4 vCPUs (Intel Xeon).", "r²SCAN single point, 21 runs: from 7 s (12 atoms, 36 k-points, light settings) to 18 s (24 atoms, 18 k-points, spin-polarised, light settings) on 4 vCPUs, summing to 4.1 min.", "r²SCAN single point, 2 runs (spin-polarised): 9 s (12 atoms, 192 k-points) and 16 s (24 atoms, 96 k-points) on 16 vCPUs (Intel Xeon).", "r²SCAN relaxation (12 atoms, 48 k-points, spin-polarised, 7 steps): 10 s on 16 vCPUs (Intel Xeon).", "r²SCAN single point (12 atoms, 36 k-points, spin-polarised, light settings): 17 s on 4 vCPUs (Intel Xeon).", "r²SCAN single point with band energies, 2 runs (24 atoms, 96 k-points, spin-polarised): 29 s (bands at 60 k-points) and 34 s (bands at 72 k-points) on 16 vCPUs (Intel Xeon).", "Together these used 45 vCPU-minutes."]}}